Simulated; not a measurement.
{"formula": "Tl3FeF6", "space_group": "P2_1/c", "property": "orbital make-up of the electronic states", "method": {"name": "r²SCAN+U (U = 2.5 eV on Fe), with Löwdin's projections of the states", "program": "our DFT code", "known_error": "In our tests on eleven compounds of Cr to Ni, VASP's U, which acts on other orbitals than our DFT code's, gave the d states 1 to 9 points more of the valence edge, in one made the lowest empty state another band's, and moved the d states' centre up by up to 0.4 eV and the anion's p down by up to 0.6 in the five where those were compared, while another choice of orbitals often changes a share by 10 to 60% of itself."}, "notes": ["Our DFT code projects the states on free atoms' orbitals, made orthogonal by Löwdin's method, and our own script averages over energy, so counts and shares are approximate.", "A shell's centre is the mean energy of the middle 80% of its filled states, over all its element's atoms, and its marks are the means around their 10% and 90% points. Its count includes its share of the bonds, so a formally empty shell has one too.", "What a shell has below the lowest energy that is counted, as in the 2s bands of N, O and F, is left out, so its count can be short.", "Energies are from the valence-band top, and states are counted down to −12 eV, or −17 for Tl 6s. A shell may have gaps between its marks, so its centre is a mean and needn't be a level. Weight in a distant band can pull a mark far out, and the centre too.", "The U lowers the filled states of the shell that it acts on and raises the empty ones, so these figures depend on its size.", "The shares of the highest filled and the lowest empty state are means over any states that are degenerate with them. Those within 0.3 eV can differ, since a flatter band nearby can outweigh that state.", "The rest of the states lies in shells that aren't named, such as most elements' outer s, or in no orbital, as between the atoms. Most metals' empty p shells aren't projected on, so their neighbours' counts and shares take in part of that weight.", "These states are calculated without spin–orbit coupling, which would split Tl 6p.", "The remaining notes are on the crystal's structure and ground state.", "In our tests on five chlorides and bromides, the gap in r²SCAN with a U was up to 1.5 eV too narrow. We have tested no fluoride, whose gap may be several eV too narrow.", "r²SCAN+U can choose the wrong magnetic order, or give one to a crystal that really has none."], "structure": {"cell": {"a": 6.825, "b": 5.936, "c": 11.443, "beta": 128.75}, "sites": [["Tl", "2a", 0, 0, 0], ["Tl", "4e", 0.252, 0.0127, 0.7575], ["Fe", "2d", 0.5, 0, 0.5], ["F", "4e", 0.2018, 0.549, 0.7934], ["F", "4e", 0.352, 0.6768, 0.0703], ["F", "4e", 0.3583, 0.2215, 0.0097]], "relaxed_in": "r²SCAN+U (U = 2.5 eV on Fe)", "starting_structure": "a calculated one from the Alexandria database"}, "values": {"filled_shells": {"Tl 6s": {"electrons_per_atom": 1.8, "centre_eV": -2.17, "lower_mark_eV": -4.6, "upper_mark_eV": -0.3}, "Tl 6p": {"electrons_per_atom": 0.5, "centre_eV": -3.07, "lower_mark_eV": -4.9, "upper_mark_eV": -1.0}, "Fe 3d": {"electrons_per_atom": 5.5, "centre_eV": -5.7, "lower_mark_eV": -6.8, "upper_mark_eV": -1.9}, "F 2p": {"electrons_per_atom": 5.6, "centre_eV": -2.86, "lower_mark_eV": -4.6, "upper_mark_eV": -1.3}}, "shares_within_0.3_eV_of_the_valence_band_top_percent": {"Tl 6s": 48, "F 2p": 43, "Fe 3d": 6, "Tl 6p": 1, "the rest": 1}, "shares_within_0.3_eV_of_the_conduction_band_bottom_percent": {"Fe 3d": 91, "F 2p": 7, "Tl 6p": 1}, "shares_of_the_highest_filled_state_percent": {"Tl 6s": 46, "F 2p": 45, "Fe 3d": 7, "Tl 6p": 1, "the rest": 1}, "shares_of_the_lowest_empty_state_percent": {"Fe 3d": 92, "F 2p": 5, "Tl 6p": 3}}, "ground_state": {"method": "r²SCAN+U", "program": "our DFT code", "energy_above_hull_meV_per_atom": 0, "magnetic_order": "antiferromagnetic"}, "run_times": {"this_property": ["Our DFT code, r²SCAN+U single point with density of states (40 atoms, 45 k-points, 300-point k-mesh for the density of states, spin-polarised): 7.8 min on 16 vCPUs (Intel Xeon)."]}}